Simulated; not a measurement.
{"subject": "Diffusion of one Ag adatom on Au(111) under 1.5% of biaxial compression", "series": ["Adatoms on Au(111) under 1.5% of biaxial compression, in which the adatom changes", "Ag adatoms on Au(111), under strain, in which the biaxial strain changes"], "substrate": "The cell has Au₆₄ and one adatom, in 11.42 × 11.42 Å at 60°, and is 22.6 Å high. It was cut from the fcc crystal (a = 4.101 Å in r²SCAN+rVV10), with close-packed rows along x, and its lowest 32 atoms are held. The clean slab was relaxed in each semilocal method, also from one random shake, which found nothing lower by over 0.02 eV. No other reconstruction was tried, whatever the real face does.", "method": {"r²SCAN+rVV10": "Plane-wave PAW in the DFT code, with a cutoff of 450 eV (the middle of a smooth one), 3 × 3 k-points centred on Γ, Gaussian smearing of 0.15 eV extrapolated to zero, and a dipole correction. Sites and saddles were run without spin, unless a test of each found a lower magnetic state. Each site and saddle is converged to 0.03 eV/Å on DFT's own forces, and each saddle's DFT curvature along its path is negative or nearly zero, unless a doubt says otherwise. Forces had an SCF tolerance of 1e-6 eV an atom, which is looser than the default. Each energy had the default, and the program's search for lower electronic states.", "PBEsol": "Converged in the same way at its own lattice constant (-0.4%), with a cutoff of 420 eV. Its points began at r²SCAN+rVV10's, and it had no search of its own for other sites or paths.", "RPBE": "Converged in the same way at its own lattice constant (+2.4%), with a cutoff of 420 eV. Its points began at r²SCAN+rVV10's, and it had no search of its own for other sites or paths.", "search": "The learned potential PET-MAD-S v1.6.0, corrected to this case's 9 r²SCAN+rVV10 points, proposed the structures. From 6 unlike places it found 2 sites and traced 1 path between sites, and 4 exchanges with one surface atom, of which DFT followed the lowest if it came within about 0.6 eV of the hops. Every energy here is DFT's, but which sites a saddle joins, and the stability of each point in other directions, rest on that corrected potential. An exchange that DFT didn't follow can still end far below the adatom's lowest site.", "left_out": "The energies have no zero-point or thermal part, and no spin–orbit coupling. The cell is neutral, and the surface has no defects but those named."}, "known_errors": ["No measurement on a strained, capped, alloyed or partly covered metal was compared. Against 87 measured barriers on flat faces, mostly of metals, r²SCAN+rVV10's median error is 26% (0.08 eV), more often too high than too low, which misses our mark of 20%. Between cases that share an adatom or a substrate and differ by over 0.1 eV, it has the right order in 169 of 186 pairs, with a mean error of 47% of the mean difference. The measurements have errors too, and those of different laboratories sometimes differ severalfold. On the 67 that all three have, the median errors are 25% in r²SCAN+rVV10, 26% in PBEsol and 19% in RPBE.", "Against 26 measured adsorption energies of metal atoms, nearly all on metals, r²SCAN+rVV10's median error is 26% (0.53 eV; always guessing the measured median gives 15%), and it binds too strongly in 21. That misses our mark of 10%.", "A harder search from other starts, begun on another potential, was made for 24 random cases of this sort. It changed none of 31 barriers by over 0.03 eV, and 2 more had a value in only one of the searches. Rearranged structures are only met by chance, and it met one over 0.1 eV below the usual search's lowest in 1 of those cases. In one its lowest site was 1.6 eV (20%) higher.", "In 15 random cases on flat metals, two more layers with a finer k-mesh and more vacuum changed barriers by a mean of 0.01 eV (2% of their mean size) and at most 0.03 eV, and adsorption energies by a mean of 0.04 eV (1% or less of their mean size) and at most 0.14 eV. In 1 case the larger cell gave no barrier. In one more the two cells' lowest sites were unlike structures, 2.8 eV apart.", "In 11 random cases on flat metals, a wider cell changed barriers by a mean of 0.01 eV (3% of their mean size) and at most 0.07 eV, and adsorption energies by a mean of 0.04 eV (1% of their mean size) and at most 0.11 eV. In one more the two cells' lowest sites were unlike structures, 1.1 eV apart."], "meanings": "An adsorption energy is from the clean slab and the free atom, and is negative where the atom binds. A barrier for hopping is the highest saddle on the lowest route that was found from the adatom's lowest site to a copy of it, less that site's energy. A structure counts as rearranged, and not as a site, if an atom of the slab has left its place, or if the adatom lies over 2 Å below where it would touch the slab from above (by covalent radii).", "energies_eV": {"barrier for hopping, in the easiest direction": {"r²SCAN+rVV10": 0.072, "PBEsol": 0.085, "RPBE": 0.064}, "adsorption energy": {"r²SCAN+rVV10": -2.457, "PBEsol": -2.353, "RPBE": -1.566}}, "agreement_between_methods": ["The barrier for hopping spans 0.021 eV among these 3 methods, or 29% of their mean size.", "The adsorption energy spans 0.891 eV among these 3 methods, or 42% of their mean size.", "They agree on the sign of each energy that more than one of them gives."], "rates_per_second": {"about": "At 25, 100, 250 and 400 °C, for crossing one copy of that saddle from the site that its barrier counts from, by transition-state theory with no tunnelling or recrossing. Every method takes r²SCAN+rVV10's prefactors, which treat the adatom alone, on a held slab, as a quantum harmonic oscillator. The prefactors haven't been checked against measurements, and an error of 0.1 eV in a barrier changes a rate 49-fold at 25 °C and 5.6-fold at 400 °C.", "hopping, in the easiest direction": {"prefactor": "1.5e12, 1.5e12, 1.5e12, 1.5e12 (from vibrations of 2.0, 2.0 and 4.1 THz at the site, and 2.6 and 4.1 THz across the saddle)", "note": "The barrier is under 3 kT from 25 °C in r²SCAN+rVV10 and RPBE, and from 100 °C in PBEsol. The motion is then no longer by separate hops, and the rate is only a scale.", "r²SCAN+rVV10": "9.0e10, 1.6e11, 3.0e11, 4.3e11", "PBEsol": "5.4e10, 1.1e11, 2.2e11, 3.4e11", "RPBE": "1.2e11, 2.0e11, 3.6e11, 4.9e11", "fastest_over_slowest": "2.3, 1.9, 1.6, 1.4"}}, "routes_in_r²SCAN+rVV10": {"barrier for hopping, in the easiest direction": "Routes of this height span the whole plane. On the corrected potential one of them has 2 moves, of 1.7 and 1.7 Å, and advances by (1.4, 2.5) Å."}, "sites_and_saddles_in_r²SCAN+rVV10": {"lowest site": {"place": "an fcc hollow (above no atom of the second layer)", "nearest_neighbours_A": "1 Au at 2.71, 2 Au at 2.72", "height_over_the_clean_slab's_outermost_atom_A": 2.11, "most_displaced_atom_of_the_slab": "Au, by 0.05 Å", "adatom's_Bader_charge_e": 0.27, "adatom's_Hirshfeld_moment_muB": 0.0, "change_in_the_work_function_eV": -0.56, "atoms_around_the_adatom_A": "Ag 0.00 0.00 0.00; Au 0.00 1.70 -2.12; Au -1.47 -0.85 -2.12; Au 1.47 -0.85 -2.12; Au -2.86 1.65 -2.10; Au 2.86 1.65 -2.10; Au 0.00 -3.31 -2.10"}, "saddle of the hop": {"energy_over_the_lowest_site_eV": 0.072, "place": "a bridge", "nearest_neighbours_A": "2 Au at 2.66, 1 Au at 3.11, 1 Au at 3.13", "height_over_the_clean_slab's_outermost_atom_A": 2.09, "most_displaced_atom_of_the_slab": "Au, by 0.13 Å", "adatom's_Bader_charge_e": 0.27, "adatom's_Hirshfeld_moment_muB": 0.0, "change_in_the_work_function_eV": -0.55, "adatom's_rough_share_of_the_motion_along_the_path": 0.95, "atoms_around_the_adatom_A": "Ag 0.00 0.00 0.00; Au 1.52 0.01 -2.18; Au -1.53 0.01 -2.18; Au 0.00 -2.41 -1.97; Au 0.00 2.44 -1.97; Au 2.88 -2.48 -2.08; Au -2.88 -2.48 -2.08; Au 2.88 2.51 -2.09; Au -2.88 2.51 -2.09"}, "other site 1": {"energy_over_the_lowest_site_eV": 0.006, "place": "an hcp hollow (above an atom of the second layer)", "nearest_neighbours_A": "3 Au at 2.72", "height_over_the_clean_slab's_outermost_atom_A": 2.12, "most_displaced_atom_of_the_slab": "Au, by 0.05 Å", "adatom's_Bader_charge_e": 0.27, "adatom's_Hirshfeld_moment_muB": 0.0, "change_in_the_work_function_eV": -0.56, "atoms_around_the_adatom_A": "Ag 0.00 0.00 0.00; Au -1.46 0.84 -2.13; Au 1.47 0.84 -2.13; Au 0.00 -1.70 -2.12; Au 0.00 3.30 -2.10; Au -2.86 -1.66 -2.10; Au 2.87 -1.66 -2.10"}}, "clean_surface": {"work_function_eV": {"r²SCAN+rVV10": 5.19, "PBEsol": 5.24, "RPBE": 4.95}, "top_layer's_d_band_centre_from_the_Fermi_level_eV": {"r²SCAN+rVV10": {"Au": -3.74}}}, "free_atom": {"moment_muB": {"r²SCAN+rVV10": 1.0, "PBEsol": 1.0, "RPBE": 1.0}}, "run_times": ["r²SCAN+rVV10 relaxation of a bulk metal in the DFT code (1 atoms): 8 s on 8 vCPUs (AMD EPYC).", "r²SCAN+rVV10 relaxation of a clean slab (64 atoms): 371 s on 16 vCPUs (AMD EPYC).", "search for sites and paths on the learned potential PET-MAD-S v1.6.0 (65 atoms): 116 s on 8 vCPUs (Intel Xeon).", "r²SCAN+rVV10 single points that steer the search in the DFT code, 2 runs (65 atoms): 12 to 30 s each on one H100.", "search for sites and paths on the learned potential PET-MAD-S v1.6.0, corrected to the DFT points so far, 2 runs (65 atoms): 162 to 165 s each on 8 vCPUs (AMD EPYC).", "r²SCAN+rVV10 points that settle a minimum, and its search for lower states, in the DFT code, 2 runs (65 atoms): 33 to 37 s each on one H100.", "r²SCAN+rVV10 points that settle a saddle, and its search for lower states, in the DFT code (65 atoms): 54 s on one H100.", "r²SCAN+rVV10 single point of a clean slab, with the search for lower states, in the DFT code (64 atoms): 568 s on 16 vCPUs (Intel Xeon 6975P-C).", "r²SCAN+rVV10 states of a free atom in the DFT code (1 atoms): 28 s on 8 vCPUs (AMD EPYC).", "r²SCAN+rVV10 single points for the adatom's vibrations in the DFT code, 2 runs (65 atoms): 23 to 31 s each on one H100.", "PBEsol relaxation of a bulk metal in the DFT code (1 atoms): 7 s on 8 vCPUs (AMD EPYC).", "PBEsol relaxation of a clean slab, 2 runs (64 atoms): 19 to 300 s each on 16 vCPUs (AMD EPYC).", "PBEsol single point of a clean slab, with the search for lower states, in the DFT code (64 atoms): 300 s on 16 vCPUs (AMD EPYC).", "PBEsol states of a free atom in the DFT code (1 atoms): 9 s on 8 vCPUs (AMD EPYC).", "PBEsol points that settle a minimum, and its search for lower states, in the DFT code, 2 runs (65 atoms): 25 to 27 s each on one H100.", "PBEsol points that settle a saddle, and its search for lower states, in the DFT code (65 atoms): 30 s on one H100.", "RPBE relaxation of a bulk metal in the DFT code (1 atoms): 7 s on 8 vCPUs (AMD EPYC).", "RPBE relaxation of a clean slab, 2 runs (64 atoms): 24 to 245 s each on 16 vCPUs (AMD EPYC).", "RPBE single point of a clean slab, with the search for lower states, in the DFT code (64 atoms): 828 s on 16 vCPUs (Intel Xeon).", "RPBE states of a free atom in the DFT code (1 atoms): 10 s on 8 vCPUs (AMD EPYC).", "RPBE points that settle a minimum, and its search for lower states, in the DFT code, 2 runs (65 atoms): 30 to 34 s each on one H100.", "RPBE points that settle a saddle, and its search for lower states, in the DFT code (65 atoms): 27 s on one H100."]}